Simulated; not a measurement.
{"series": "The resistivity of foreign atoms on the Au site of Au", "what_changes": "the foreign element", "about": "These values are gathered from the members' own records, and the series may have further members that aren't given here. A pair of members is compared in the methods that have both. The methods disagree on it if two put it in opposite orders, each by more than any stated margin, and it's otherwise too close to tell if one is within that margin. Signs are counted likewise. A percentage is null where the mean size is within the margin. Agreement between methods doesn't show that they're right.", "quantities": [{"quantity": "the added resistivity in the dilute limit, in µΩ·cm per at.%, as a mean over directions", "methods_and_checks": ["The cold residual resistivity of a lone relaxed defect, by plane-wave PAW DFT, with no spin–orbit coupling. This method passed its lab check on elemental metals. The main method differed from the measured residual resistivities of 67 solutes and vacancies, in 12 elemental metals, by 30% on average, where our limit for passing is 35%. The 6 vacancies were off by a factor of 1.6 on average (5 too high), and the 12 solutes in cobalt by a factor of 1.6 on average (11 too low). The worst was a magnetic solute, too low by a factor of 4.9 in r²SCAN, but within a quarter in three other functionals. The main method differed from 6 less certain values, among them Ru's only two, by a factor of 2.3 on average. We found no measurement for Rh, Ir or a compound."], "agreement": {"margin": 0.1}}]}